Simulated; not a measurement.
{"formula": "K3Cr2Cl7", "space_group": "I4/mmm", "property": "Bader charges", "method": {"name": "r²SCAN+U+rVV10 (U = 1 eV on Cr), with Bader's analysis of the density", "program": "our DFT code", "known_error": "In our tests on over 100 crystals, our DFT code's and VASP's mean charges of an element differed by 0.01 e in the median, and by about 0.3 e at most, in perchlorates, where our DFT code's match a calculation with all the electrons."}, "notes": ["A Bader charge is not an oxidation state: in a salt it's usually smaller, and in an alloy it also counts how the atoms share the space.", "Our own script averages the atoms' charges, and gives any maximum of the density on a bond between two like atoms of a non-metal or metalloid to those atoms.", "Electrons between the atoms, as in an electride, count as an atom's unless the density has a maximum there.", "The remaining notes are on the crystal's structure and ground state.", "r²SCAN+U+rVV10 can choose the wrong magnetic order, or give one to a crystal that really has none."], "caution": "The crystal's structure or ground state is in some doubt; see the notes after the results.", "values": {"mean_charges_e": {"K": 0.88, "Cr": 1.38, "Cl": -0.77}, "mean_basin_volumes_Å3": {"K": 21.7, "Cr": 10.7, "Cl": 30.5}}, "structure": {"cell": {"a": 4.909, "c": 25.121}, "sites": [["K", "2a", 0, 0, 0], ["K", "4e", 0, 0, 0.1814], ["Cr", "4e", 0, 0, 0.4014], ["Cl", "2b", 0, 0, 0.5], ["Cl", "4e", 0, 0, 0.3033], ["Cl", "8g", 0, 0.5, 0.0958]], "relaxed_in": "r²SCAN+U+rVV10 (U = 1 eV on Cr)", "starting_structure": "a calculated one from the Alexandria database"}, "ground_state": {"method": "r²SCAN+U+rVV10", "program": "our DFT code", "energy_above_hull_meV_per_atom": 26, "magnetic_order": "ferromagnetic", "kind_of_order_is_decided_in_this_method": false}, "notes_on_the_results": {"notes": ["The remaining notes are on the crystal's structure and ground state.", "The magnetic order is undecided, since the lowest states are too close to rank with confidence.", "The Cr ions lie on a symmetry axis and, by a rough count from the net moment, may have their d level partly filled, and no run started from a Jahn–Teller distortion that alternates from ion to ion. So r²SCAN+U+rVV10 could have missed a gap that needs such a distortion, or an order of the orbitals or charges.", "The crystal comes out as a metal with its U, which suits insulators: a U favours moments, and an order of charges or orbitals that would open a gap can be missed."]}, "run_times": {"this_property": ["Our DFT code, r²SCAN+U+rVV10 single point with Bader charges (12 atoms, 288 k-points, spin-polarised): 35 s on 16 vCPUs (Intel Xeon)."]}}